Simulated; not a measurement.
{"formula": "Ag5InTe6", "space_group": "C2/m", "property": "electric field gradients and quadrupole couplings", "method": {"name": "r²SCAN+rVV10", "program": "dft", "known_error": "In our tests on 74 crystals, 83 quadrupole couplings of various elements lay typically 10% from the measured ones, and within 25% four times in five, though small ones can be far off."}, "notes": ["The gradients are for atoms at rest. Vzz is the tensor's principal value of largest size. A coupling is the size of eQVzz/h, for the isotope's tabulated quadrupole moment Q (Stone, IAEA, INDC(NDS)-0833, 2021). A site's number counts its element's sites in the structure's order.", "Spin–orbit coupling is left out, which can move the gradients at and beside In and Te. In our tests it moved some heavy elements' by next to nothing, and Bi's in Bi₂Se₃ by over half."], "values": {"sites": {"Ag1": {"Vzz_1e21_V_per_m2": -2.91, "asymmetry": 0.2}, "Ag2": {"Vzz_1e21_V_per_m2": -5.53, "asymmetry": 0.03}, "Ag3": {"Vzz_1e21_V_per_m2": 3.83, "asymmetry": 0.09}, "In": {"Vzz_1e21_V_per_m2": 8.18, "asymmetry": 0.01, "Vzz_axis": "towards a neighbouring Te", "isotope": "115In", "quadrupole_coupling_size_MHz": 153, "highest_NQR_line_MHz": 25.5}, "Te1": {"Vzz_1e21_V_per_m2": -11.5, "asymmetry": 0.78}, "Te2": {"Vzz_1e21_V_per_m2": -5.0, "asymmetry": 0.22}}}, "structure": {"cell": {"a": 7.286, "b": 12.351, "c": 7.2, "beta": 110.24}, "sites": [["Ag", "2a", 0, 0, 0], ["Ag", "4g", 0, 0.342, 0], ["Ag", "4h", 0, 0.1713, 0.5], ["In", "2d", 0, 0.5, 0.5], ["Te", "4i", 0.2195, 0, 0.7346], ["Te", "8j", 0.2286, 0.3308, 0.7614]], "relaxed_in": "r²SCAN+rVV10", "starting_structure": "a calculated one from the Alexandria database"}, "ground_state": {"method": "r²SCAN+rVV10", "program": "dft", "energy_above_hull_meV_per_atom": 50, "magnetic_order": "none"}, "notes_on_the_results": {"notes": ["By Löwdin's projections, In's p orbital along the axis of Vzz holds 0.57 electrons, and the two across it 0.62 each on average. These counts move charge from anions to cations, so they compare only between sites with like neighbours, and to about 0.03 electron. In our tests an imbalance of under 0.2 electron followed the gradient poorly.", "At Ag1, Ag2, Ag3, Te1 and Te2, a coarser mesh of k-points may change the gradient by up to a quarter, or by 0.04 × 10²¹ V/m² where it is small."]}, "run_times": {"this_property": ["r²SCAN+rVV10 single point with electric field gradients, 2 runs (12 atoms): 11 s (288 k-points) and 33 s (9×9×9 k-mesh) on 16 vCPUs (AMD EPYC).", "r²SCAN+rVV10 single point (12 atoms, 288 k-points): 15 s on 16 vCPUs (AMD EPYC).", "Together these used 16 vCPU-minutes."]}}